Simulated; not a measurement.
{"formula": "Eu", "space_group": "Im-3m", "property": "sound speeds, the Debye temperature, and rough estimates of the thermal conductivity", "method": {"name": "Christoffel's equation for sound, starting from the crystal as relaxed in optB88-vdW", "program": "VASP 6.6.1", "run_in": "optB88-vdW", "by_quantity": ["Debye temperature, longitudinal speed of sound, transverse speed of sound: optB88-vdW, from the elastic constants"], "in_general": "The elastic constants, from strained cells in the ground state's own method, give the speeds and the Debye temperature. Cahill's model gives the conductivity of a glass, and Slack's formula a rough one for the crystal, with no scattering calculated and the anharmonicity guessed from Poisson's ratio. In our test on 51 measured crystals, with r²SCAN's elastic constants, Slack's was typically off by a factor of 2.6, either way. The ground state's own program gives the stresses. Our own scripts fit the elastic constants to them, and apply the published formulas."}, "structure": {"cell": {"a": 4.282}, "sites": [["Eu", "2a", 0, 0, 0]], "relaxed_in": "optB88-vdW", "starting_structure": "a measured one from the Crystallography Open Database"}, "values": {"longitudinal_sound_speed_of_a_polycrystal_in_km/s": 2.13, "shear_sound_speed_of_a_polycrystal_in_km/s": 1.19, "Debye_mean_of_the_sound_speeds_in_km/s": 1.23, "highest_sound_speed_in_any_direction_in_km/s": 2.56, "lowest_sound_speed_in_any_direction_in_km/s": 0.66, "acoustic_impedance_of_a_polycrystal_in_MRayl": 13.7, "Debye_temperature_from_the_elastic_constants_in_K": 108, "least_lattice_thermal_conductivity_at_300_K_by_Cahill's_model_in_W/(m_K)": 0.22, "lattice_thermal_conductivity_at_300_K_by_Slack's_formula_in_W/(m_K)": null}, "notes_on_the_results": {"notes": ["Sound, from the elastic constants by VASP's optB88-vdW: in a polycrystal 2.13 km/s lengthwise and 1.19 in shear, from a bulk modulus of 17.0 GPa, a shear modulus of 9.1 GPa and a density of 6.43 g/cm³. Its acoustic impedance is 13.7 MRayl.", "The three waves' speeds in km/s are 1.79, 1.72 and 1.72 along a. Over all directions they range from 0.66 to 2.56.", "Debye temperature: 108 K, from a mean speed of 1.23 km/s, which is over the single crystal's directions and weights the slowest waves most.", "Cahill's model gives 0.22 W/(m K) at 300 K for the conductivity that its lattice would have as a glass, which is roughly the least that it could have.", "In optB88-vdW it is a metal, whose electrons carry and scatter heat, so Slack's estimate is left out."]}, "run_times": {"this_calculation": ["The learned potential PET-OMat, finite-difference Hessian to precondition DFT's relaxation, 7 runs (4 atoms): 9 s each on 4 vCPUs (AMD EPYC), summing to 63 s.", "VASP, optB88-vdW relaxation in a fixed cell for the elastic constants, 7 runs (4 atoms, 2,400 k-points, spin-polarised): from 32 min to 3.7 h (both of those: 2 steps) on 16 vCPUs, summing to 12 h.", "Together these used 193 vCPU-hours."]}}